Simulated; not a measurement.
{"formula": "LaNi4B", "space_group": "P6/mmm", "property": "phonon spectrum", "method": {"name": "harmonic phonons by finite displacements in r²SCAN", "program": "The DFT code for the forces and phonopy 4.13 for the interpolation, with our own scripts for the force constants and sums", "known_error": "In our tests on crystals that r²SCAN makes metals without moments, the entropy at 298 K was typically 2% from the measured one and at worst 13% too low (13 crystals), the highest optical frequency at Γ, without any longitudinal shift, typically 4% and at worst 14% (14), and the zone's boundary wasn't tested."}, "notes": ["The force constants are from frozen waves at 8 distinct wavevectors, on a superlattice that is at least 13 Å across.", "The electrons are smeared by 0.15 eV, which weakens any anomaly that comes from the Fermi surface.", "The sums over the modes are given whether or not the crystal survives to each temperature, and leave out anharmonicity, thermal expansion and the electrons' part.", "The k-points can move a metal's low modes far: in our tests a denser mesh raised one by half in one metal, and made a large imaginary one real in another.", "An instability that the Fermi surface causes between the calculated wavevectors could be missed, as could a weak one to a uniform strain.", "The Debye temperature is that of a Debye spectrum with the same mean frequency, and can lie far from the usual one, which rests on the sound waves.", "The dispersion's lines are in the reciprocal axes of the conventional cell, and run from Γ up to the wave that doubles the primitive cell. A point with * is interpolated, which is least sure for the lowest branches, and can make a real mode imaginary."], "values": {"has_imaginary_modes": false, "highest_frequency_cm-1": 581, "optical_frequencies_at_gamma_cm-1": [82, 82, 87, 87, 95, 140, 140, 142, 142, 148, 161, 161, 166, 169, 186, 186, 203, 204, 204, 219, 219, 219, 225, 225, 245, 251, 293, 491, 491, 545, 545, 570, 579], "frequencies_at_zone_boundary_cm-1": {"A": [57, 57, 61, 61, 104, 104, 111, 113, 134, 134, 152, 152, 153, 156, 157, 157, 165, 170, 170, 170, 207, 207, 211, 222, 222, 223, 223, 244, 254, 293, 494, 494, 546, 546, 561, 581], "M": [59, 66, 89, 99, 102, 110, 111, 117, 121, 125, 140, 146, 159, 163, 169, 173, 175, 187, 188, 192, 195, 199, 206, 206, 207, 217, 239, 244, 252, 265, 494, 516, 540, 543, 563, 565], "L": [63, 89, 90, 104, 108, 108, 113, 115, 122, 122, 124, 137, 149, 154, 164, 169, 172, 183, 192, 192, 194, 194, 203, 205, 219, 230, 231, 240, 245, 271, 492, 513, 539, 544, 562, 564]}, "dispersion_cm-1": {"(ζ, 0, 0)": {"ζ = 0": [0, 0, 0, 82, 82, 87, 87, 95, 140, 140, 142, 142, 148, 161, 161, 166, 169, 186, 186, 203, 204, 204, 219, 219, 219, 225, 225, 245, 251, 293, 491, 491, 545, 545, 570, 579], "ζ = 1/4*": [49, 50, 74, 77, 98, 100, 102, 107, 131, 132, 133, 151, 154, 159, 165, 168, 168, 186, 187, 188, 202, 207, 211, 211, 218, 221, 230, 244, 251, 282, 493, 507, 541, 544, 566, 572], "ζ = 1/2": [59, 66, 89, 99, 102, 110, 111, 117, 121, 125, 140, 146, 159, 163, 169, 173, 175, 187, 188, 192, 195, 199, 206, 206, 207, 217, 239, 244, 252, 265, 494, 516, 540, 543, 563, 565]}, "(ζ, ζ, 0)": {"ζ = 0": [0, 0, 0, 82, 82, 87, 87, 95, 140, 140, 142, 142, 148, 161, 161, 166, 169, 186, 186, 203, 204, 204, 219, 219, 219, 225, 225, 245, 251, 293, 491, 491, 545, 545, 570, 579], "ζ = 1/3": [66, 78, 78, 96, 110, 110, 123, 125, 125, 130, 139, 139, 158, 158, 168, 168, 175, 181, 190, 197, 201, 201, 203, 204, 213, 213, 248, 248, 251, 251, 491, 528, 528, 548, 563, 563], "ζ = 1/2": [59, 66, 89, 99, 102, 110, 111, 117, 121, 125, 140, 146, 159, 163, 169, 173, 175, 187, 188, 192, 195, 199, 206, 206, 207, 217, 239, 244, 252, 265, 494, 516, 540, 543, 563, 565]}, "(0, 0, ζ)": {"ζ = 0": [0, 0, 0, 82, 82, 87, 87, 95, 140, 140, 142, 142, 148, 161, 161, 166, 169, 186, 186, 203, 204, 204, 219, 219, 219, 225, 225, 245, 251, 293, 491, 491, 545, 545, 570, 579], "ζ = 1/4*": [32, 32, 65, 77, 77, 95, 95, 112, 136, 136, 139, 147, 147, 160, 160, 165, 169, 178, 178, 198, 206, 206, 206, 220, 220, 224, 224, 248, 251, 293, 492, 492, 546, 546, 565, 580], "ζ = 1/2": [57, 57, 61, 61, 104, 104, 111, 113, 134, 134, 152, 152, 153, 156, 157, 157, 165, 170, 170, 170, 207, 207, 211, 222, 222, 223, 223, 244, 254, 293, 494, 494, 546, 546, 561, 581]}}, "density_of_states": {"bin_width_cm-1": 40, "percent_of_modes": [0, 7, 15, 16, 20, 17, 8, 1, 0, 0, 0, 0, 5, 6, 5]}, "mean_frequency_cm-1": 225, "mean_frequency_by_element_cm-1": {"La": 110, "Ni": 182, "B": 515}, "debye_temperature_of_the_mean_frequency_K": 432, "widest_gap_cm-1": 191, "branch_groups": [{"branches": 30, "range_cm-1": [0, 293], "kinetic_energy_percent": {"Ni": 79, "La": 20}}, {"branches": 4, "range_cm-1": [484, 549], "kinetic_energy_percent": {"B": 95}}, {"branches": 2, "range_cm-1": [560, 581], "kinetic_energy_percent": {"B": 92}}], "zero_point_energy_meV_per_atom": 41.9, "vibrational_free_energy_meV_per_atom": {"50 K": 42, "100 K": 39, "200 K": 23, "298 K": -2, "600 K": -121, "1000 K": -337}, "vibrational_entropy_J_per_K_mol_atoms": {"50 K": 2.4, "100 K": 9.0, "200 K": 20.6, "298 K": 29.0, "600 K": 45.3, "1000 K": 57.8}, "isochoric_heat_capacity_J_per_K_mol_atoms": {"50 K": 5.6, "100 K": 13.5, "200 K": 19.7, "298 K": 22.1, "600 K": 24.1, "1000 K": 24.6}, "isochoric_specific_heat_at_298_K_J_per_g_K": 0.345, "mean_on_site_force_constant_N_per_m": {"La": 114, "Ni": 129, "B": 174}, "rms_displacement_along_one_axis_at_298_K_Å": {"La": 0.081, "Ni": 0.079, "B": 0.076}, "rms_displacement_along_one_axis_at_0_K_Å": {"La": 0.036, "Ni": 0.043, "B": 0.058}, "rms_displacement_by_axis_at_298_K_Å": {"La": {"c": 0.079, "perpendicular to c": 0.081}, "Ni": {"c": 0.072, "perpendicular to c": 0.082}, "B": {"c": 0.076, "perpendicular to c": 0.076}}}, "structure": {"cell": {"a": 5.074, "c": 6.931}, "sites": [["La", "1a", 0, 0, 0], ["La", "1b", 0, 0, 0.5], ["Ni", "2c", "1/3", "2/3", 0], ["Ni", "6i", 0.5, 0, 0.2946], ["B", "2d", "1/3", "2/3", 0.5]], "relaxed_in": "r²SCAN", "starting_structure": "a calculated one from the Materials Project"}, "ground_state": {"method": "r²SCAN", "program": "dft", "energy_above_hull_meV_per_atom": 0, "magnetic_order": "none"}, "notes_on_the_results": {"notes": ["The zone's boundary is listed only where a wave doubles the cell. The softest mode there has 58% of its kinetic energy on Ni and 38% on La, and moves the atoms mostly perpendicular to c. La moves furthest."]}, "run_times": {"this_property": ["r²SCAN single point (12 atoms, 864 k-points): 39 s on 4 vCPUs (AMD EPYC).", "r²SCAN single point, 44 runs: from 39 s (12 atoms, 864 k-points) to 13 min (72 atoms, 144 k-points) on 16 vCPUs, summing to 3.6 h.", "phonopy, phonon spectrum and thermal properties from given force constants (12 atoms): 2 s on 4 vCPUs (AMD EPYC).", "phonopy, phonon density of states from given force constants (12 atoms): 2 s on 4 vCPUs (AMD EPYC).", "phonopy, phonon dispersion from given force constants (12 atoms): 2 s on 4 vCPUs (AMD EPYC).", "Together these used 58 vCPU-hours."]}}